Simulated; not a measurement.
{"formula": "Na4Sc3VSe8", "space_group": "R-3m", "property": "orbital make-up of the electronic states", "method": {"name": "r²SCAN, with Löwdin's projections of the states", "program": "our DFT code", "known_error": "In our tests on 61 crystals, our DFT code and VASP agreed within 0.05 eV on a centre and 1 point on a share nine times in ten, but another choice of orbitals often changes a share by 10 to 60% of itself, and typically moves a centre by 0.1 eV, or by 0.3 for an early metal's d and 0.7 for a metal's p."}, "notes": ["Our DFT code projects the states on free atoms' orbitals, made orthogonal by Löwdin's method, and our own script averages over energy, so counts and shares are approximate.", "A shell's centre is the mean energy of the middle 80% of its filled states, over all its element's atoms, and its marks are the means around their 10% and 90% points. Its count includes its share of the bonds, so a formally empty shell has one too.", "Energies are from the valence-band top, and states are counted down to −17 eV. A shell may have gaps between its marks, so its centre is a mean and needn't be a level. Weight in a distant band can pull a mark far out, and the centre too.", "The shares of the highest filled and the lowest empty state are means over any states that are degenerate with them. Those within 0.3 eV can differ, since a flatter band nearby can outweigh that state.", "The rest of the states lies in shells that aren't named, such as most elements' outer s, or in no orbital, as between the atoms. Most metals' empty p shells aren't projected on, so their neighbours' counts and shares take in part of that weight.", "The d shell of Sc is wide enough to take in part of the neighbours' states, so its weight in the filled states can be too high.", "These states are calculated without spin–orbit coupling, which would split Se 4p.", "The remaining notes are on the crystal's structure and ground state.", "r²SCAN can choose the wrong magnetic order, or give one to a crystal that really has none."], "caution": "The crystal's structure or ground state is in some doubt; see the notes after the results.", "structure": {"cell": {"a": 7.768, "c": 20.652}, "sites": [["Na", "3a", 0, 0, 0], ["Na", "9e", 0.5, 0, 0], ["Sc", "9d", 0.5, 0, 0.5], ["V", "3b", 0, 0, 0.5], ["Se", "6c", 0, 0, 0.2403], ["Se", "18h", 0.1622, 0.8378, 0.5719]], "relaxed_in": "r²SCAN", "starting_structure": "a calculated one from the Alexandria database"}, "values": {"filled_shells": {"Sc 3d": {"electrons_per_atom": 1.6, "centre_eV": null, "lower_mark_eV": null, "upper_mark_eV": -1.3}, "V 3d": {"electrons_per_atom": 3.5, "centre_eV": -1.44, "lower_mark_eV": -3.6, "upper_mark_eV": -0.2}, "Se 4p": {"electrons_per_atom": 4.9, "centre_eV": -2.21, "lower_mark_eV": -3.6, "upper_mark_eV": -0.9}}, "shares_within_0.3_eV_of_the_valence_band_top_percent": {"V 3d": 51, "Se 4p": 44, "Sc 3d": 3, "the rest": 2}, "shares_within_0.3_eV_of_the_conduction_band_bottom_percent": {"V 3d": 80, "Se 4p": 14, "Sc 3d": 4, "the rest": 3}, "shares_of_the_highest_filled_state_percent": {"Se 4p": 99, "the rest": 1}, "shares_of_the_lowest_empty_state_percent": {"V 3d": 80, "Se 4p": 9, "Sc 3d": 7, "the rest": 3}}, "ground_state": {"method": "r²SCAN", "program": "our DFT code", "energy_above_hull_meV_per_atom": 11, "magnetic_order": "antiferromagnetic"}, "notes_on_the_results": {"notes": ["Part of Sc 3d lies far down, among the s bands, which pull its lower mark down to −8.3 eV, and can pull its centre too, which comes out at −2.43 eV, so neither is given as a value.", "The remaining notes are on the crystal's structure and ground state.", "Without a U, the gap in r²SCAN of a compound with moments on an open d shell can be several times too narrow."]}, "run_times": {"this_property": ["Our DFT code, r²SCAN single point with density of states (32 atoms, 48 k-points, 245-point k-mesh for the density of states, spin-polarised): 11 min on 16 vCPUs (Intel Xeon)."]}}